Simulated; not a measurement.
{"step": "Ti(N(CH3)2)3(Cp)* → Ti(CH3NCH2)(N(CH3)2)2(Cp)* + H*", "abbreviations": {"Cp": "cyclopentadienyl, C5H5"}, "face": "Al₃Ti(110)", "about": "Part of a network of reactions for the thermal atomic layer deposition of Al3Ti on itself. The slab was cut from the crystal at rev-vdW-DF2's lattice (a = 3.833, c = 8.610 Å), and is 8.1 Å thick, with its lowest 57% of atoms held and Al outermost. In rev-vdW-DF2 it had the lowest surface energy of 23 endings of 9 low-index faces that aren't polar, each in its smallest cell, at chemical potentials midway between those of the film's equilibria with its two neighbouring solids. In rev-vdW-DF2's tests of this slab with Cl, CO and an adatom, a finer k-mesh than the energies' moved an energy of adsorption by up to 0.03 eV (1.9%), a wider cell (where the site was the same) by 0.007 eV (0.5%), and more held layers by 0.07 eV (4.5%), where the percentages are of those energies' mean size.", "method": "Plane-wave PAW DFT in our DFT code. rev-vdW-DF2 made the structures and vibrations, from starts that learned potentials proposed, and r²SCAN+rVV10, optB88-vdW and RPBE are single points on those structures. optB88-vdW is close kin to rev-vdW-DF2, so their agreement shows little, and RPBE has no dispersion, so it binds large fragments too weakly. A star marks what is adsorbed. Each fragment is alone in its cell on a clean face, where a film that grows is crowded and rough. Energies are electronic, with no zero-point energy unless they say so. The slab is Al88Ti24, with its lowest 64 atoms held, in a cell of 1.87 nm² by 27.5 Å, with a dipole correction. Its k-mesh is 2×2 shifted for structures and 2×2 shifted for energies, which are extrapolated from a Gaussian smearing of 0.2 eV. Each energy had a search for lower electronic states. rev-vdW-DF2's also tested for a magnet, and the other methods have spin only where it found one. Wavenumbers are with the slab held still, so by the reduced mass the stretch of a bond to one of its atoms is too low, by up to about half where that atom is much the lighter. Reactants and products are each at their lowest found, and apart, from runs that aren't among those timed here. For a metal complex that any cycle doses, a whole silane, H2, O2, O3 and N2O, that is only among the forms in which it lands from the gas. Free molecules and solids were relaxed in rev-vdW-DF2 too, in cells and meshes of their own, and each method has one cutoff for them and the slab. Atoms count as bonded within 1.22 times the sum of their covalent radii plus 0.1 Å, and hollows of different stacking aren't told apart.", "search": "The learned potential PET-MAD began 18 scans and 40 guesses with the bonds half made, and refined the lowest, which it also tried at 24 other places. Another learned potential climbed from 32 copies of the lowest tops. DFT tried 4 of the lowest paths, and a lower one may exist. Moves between sites and conformers are taken to be faster than the step. One calculator jumped between all these structures, which is the likely cause of any warning on its trajectory's energy.", "known_errors": ["Against 15 barriers of small molecules on Ru, Rh, Ir and NiAl, derived from measurements (three are those of functionals that match molecular beams, one of them RPBE), the mean absolute error was 0.41 eV (46% of the mean size) in rev-vdW-DF2, 0.50 (55%) in r²SCAN+rVV10, 0.35 (39%) in optB88-vdW and 0.16 (18%) in RPBE. On average rev-vdW-DF2 put the 7 from the gas 0.56 eV (77%) too low, the 5 splittings on the surface 0.29 eV (31%) too low and the 3 recombinations 0.28 eV (22%) too high. In rev-vdW-DF2, 29 differences between them of over 0.2 eV (0.87 on average) were 58% off, and 86% had the right sign. So rev-vdW-DF2 missed our pass mark (0.2 eV and 25%, with differences under 50% off and 85% right in sign). RPBE met it. Trends between faces are barely tested. No measured case had a halogen, a precursor or a large ligand, or was on Mo or a silicide.", "In all 26 whole reactions that were checked against tabulated enthalpies (of metal halides, carbonyls and RuO₄), all four methods put the way from the gaseous precursor to the film too far uphill, by a mean 1.6 to 1.9 eV a molecule (47% to 57% of the mean size). Their spread doesn't show this error, and how it's shared among the steps is unknown.", "A random 162 steps were searched again on PET-MAD alone, about three times as hard and from another seed. In rev-vdW-DF2 its top was over 0.1 eV lower (about 14% of a typical barrier) in 24, and that much higher in 11. Only 10 of the lower ones were converged saddles that lead to the products, and those were at most 0.5 eV lower.", "As a test of the program alone, VASP made r²SCAN+rVV10 single points on the same structures for 1099 steps of smaller fragments without spin. Its barriers differed from our DFT code's by a mean 0.004 eV (0.6% of their mean size), and by at most 0.03."], "outcome": "The top is a saddle that was converged on DFT's forces, with a negative curvature along its mode. DFT relaxations from its two sides gave the structures before and after it. Those could stop at 0.05 eV/Å, so either may be a shelf and no true minimum.", "top_above_the_reactants_eV": {"rev-vdW-DF2": 1.22, "r²SCAN+rVV10": 1.27, "optB88-vdW": 1.25, "RPBE": 1.65, "range": "0.43 eV, 32% of their mean size (0.05 eV without RPBE)"}, "top_above_the_free_molecule_eV": {"rev-vdW-DF2": 0.12, "r²SCAN+rVV10": 0.08, "optB88-vdW": 0.02, "RPBE": 2.2, "range": "2.18 eV, 360% of their mean size (0.10 eV without RPBE)", "signs": "too near zero to tell"}, "reaction_energy_eV": {"rev-vdW-DF2": 0.38, "r²SCAN+rVV10": 0.28, "optB88-vdW": 0.36, "RPBE": 1.06, "range": "0.78 eV, 150% of their mean size (0.10 eV without RPBE)", "signs": "agree"}, "rates": {"about": "By transition-state theory, at kT/h over the highest in free energy of the top and the two sides, with no tunnelling, diffusion or count of equivalent paths. Where two fragments meet, a constant is per site, and is to be multiplied by both coverages. The adsorbate's atoms vibrate harmonically on a rigid slab, with imaginary modes and those under 50 cm⁻¹ raised to that, which understates the entropy of what is loosely bound.", "°C": [200, 300, 400], "forward": {"rev-vdW-DF2_zero_point_change_to_the_top_eV": -0.19, "rev-vdW-DF2_prefactor_over_the_top_at_300_°C_per_s": "4.5e+11", "log10_rate_constant_per_s": {"rev-vdW-DF2": [0.6, 2.6, 4.0], "r²SCAN+rVV10": [0.2, 2.2, 3.7], "optB88-vdW": [0.3, 2.4, 3.8], "RPBE": [-3.9, -1.1, 0.8], "range": [4.5, 3.7, 3.2], "range_without_RPBE": [0.4, 0.4, 0.3]}}, "backward": {"rev-vdW-DF2_zero_point_change_to_the_top_eV": -0.05, "rev-vdW-DF2_prefactor_over_the_top_at_300_°C_per_s": "3.3e+13", "log10_rate_constant_per_s": {"rev-vdW-DF2": [4.9, 6.5, 7.6], "r²SCAN+rVV10": [3.4, 5.2, 6.5], "optB88-vdW": [4.5, 6.1, 7.3], "RPBE": [7.6, 8.7, 9.5], "range": [4.2, 3.5, 3.0], "range_without_RPBE": [1.5, 1.3, 1.1]}}, "from_the_gas": {"about": "Of an ideal gas that is trapped at every collision, and then either leaves or takes this step, on 15 sites a nm².", "collisions_per_site_and_s_at_10_Pa": [5200.0, 4700.0, 4300.0], "log10_chance_per_collision": {"rev-vdW-DF2": [-8.8, -8.7, -8.6], "r²SCAN+rVV10": [-8.4, -8.3, -8.3], "optB88-vdW": [-7.8, -7.8, -7.8], "RPBE": [-31.1, -27.1, -24.2], "range": [23.3, 19.3, 16.4], "range_without_RPBE": [1.0, 0.9, 0.8]}}}, "in_rev-vdW-DF2": {"apart": {"Ti(N(CH3)2)3(Cp)*": "N to 1 Al", "Ti(CH3NCH2)(N(CH3)2)2(Cp)*": "C to 1 Al; N to 1 Al (×3)", "H*": "H to 2 Al and 1 Ti"}, "along_the_path": {"before": {"eV_against_the_top_on_the_structures_mesh": -0.98, "parting_C11–H13_Å": 1.11, "bonded": "N to 1 Al (×2)"}, "top": {"eV_against_the_top_on_the_structures_mesh": 0.0, "parting_C11–H13_Å": 1.57, "bonded": "H to 1 Al; N to 1 Al (×2)"}, "after": {"eV_against_the_top_on_the_structures_mesh": -1.01, "parting_C11–H13_Å": 2.61, "bonded": "H to 2 Al and 1 Ti; N to 1 Al (×2)"}}, "at_the_top": {"bonds_to_the_slab_Å": {"H13–Al(s)": [1.9], "N15–Al(s)": [2.07], "N24–Al(s)": [2.08]}, "own_bonds_Å": {"Ti1–N6": 1.96, "C2–N6": 1.45, "N6–C7": 1.46, "Ti1–C11": 2.36, "Ti1–N15": 2.13, "C11–N15": 1.42, "N15–C16": 1.48, "Ti1–N24": 2.23, "C20–N24": 1.49, "N24–C25": 1.48, "Ti1–C29": 2.42, "Ti1–C31": 2.41, "C29–C31": 1.41, "Ti1–C33": 2.4, "C31–C33": 1.42, "Ti1–C35": 2.41, "C33–C35": 1.42, "Ti1–C37": 2.41, "C29–C37": 1.42, "C35–C37": 1.42}, "bader_charge_e": -1.19, "bader_charges_e": {"Ti1": 1.78, "C2": 0.33, "N6": -1.09, "C7": 0.31, "C11": 0.08, "N15": -1.31, "C16": 0.3, "C20": 0.27, "N24": -1.29, "C25": 0.27, "C29": -0.11, "C31": -0.13, "C33": -0.14, "C35": -0.14, "C37": -0.14}, "work_function_eV": {"clean": 4.31, "with_it": 3.43}, "largest_move_of_a_slab_atom_Å": 0.29, "wavenumbers_cm-1": "1141i 48 52 60 75 85 105 118 140 151 153 163 185 201 213 224 230 236 240 246 249 261 273 281 300 309 329 333 353 358 407 423 431 458 471 533 551 595 598 784 794 806 812 833 835 862 882 887 899 901 917 1000 1013 1017 1021 1029 1046 1059 1061 1066 1078 1081 1090 1094 1110 1118 1136 1161 1175 1181 1212 1255 1367 1375 1375 1377 1385 1400 1404 1408 1411 1415 1421 1425 1432 1433 1435 1438 1440 1445 1450 1455 2831 2839 2841 2855 2863 2872 2879 2918 2960 2971 3000 3014 3015 3019 3023 3035 3131 3138 3141 3148 3152 3161", "structure_Å": "Ti1 0.00 0.00 3.42; C2 2.48 1.88 3.29; H3 2.79 2.75 2.67; H4 2.74 2.13 4.34; H5 3.08 1.02 2.98; N6 1.05 1.64 3.16; C7 0.35 2.85 3.58; H8 0.53 3.67 2.85; H9 -0.73 2.71 3.64; H10 0.71 3.21 4.56; C11 1.77 -1.15 2.35; H12 1.99 -0.17 1.94; H13 2.40 -1.69 1.02; H14 2.43 -1.59 3.10; N15 0.45 -1.65 2.16; C16 0.31 -3.06 2.57; H17 0.67 -3.22 3.60; H18 0.91 -3.72 1.91; H19 -0.74 -3.38 2.49; C20 -2.80 -0.98 2.61; H21 -2.31 -1.90 2.26; H22 -3.04 -1.09 3.68; H23 -3.76 -0.89 2.07; N24 -1.95 0.20 2.35; C25 -2.69 1.39 2.82; H26 -2.25 2.32 2.41; H27 -2.73 1.46 3.92; H28 -3.75 1.35 2.47; C29 0.93 0.03 5.65; H30 1.89 0.51 5.81; C31 -0.33 0.65 5.72; H32 -0.52 1.70 5.94; C33 -1.32 -0.31 5.40; H34 -2.39 -0.14 5.40; C35 -0.67 -1.54 5.15; H36 -1.15 -2.48 4.89; C37 0.73 -1.33 5.30; H38 1.51 -2.07 5.19; Al(s) 2.47 -3.22 -0.09; Al(s) 0.12 -1.53 0.12; Al(s) -1.85 0.28 0.27"}}, "notes": ["Ti(N(CH3)2)3(Cp)* is taken as it lands from the gas, with no full bond from its Ti to the slab. A form with one may be much lower, and may be the one in which it lands on another face.", "Whatever has over nine atoms other than H is in a wider cell than the rest. Each energy is taken against its own cell's clean slab.", "In RPBE the reactant lies above the free molecule at this structure, so that method's rates here mean little."], "doubts": ["Some of these results are doubtful; see the notes after them."], "notes_on_the_results": {"doubts": ["Ti(CH3NCH2)(N(CH3)2)2(Cp)* has a moment in r²SCAN+rVV10 that differs from rev-vdW-DF2's by over 2 μB, so that energy may include the slab's own magnetism."]}, "run_times": ["a search for a fragment's poses with the learned potential PET-MAD (150 atoms): 1,483 s on 16 vCPUs (AMD EPYC).", "a search for a step's saddles with the learned potential PET-MAD (150 atoms): 2,815 s on 16 vCPUs (Intel Xeon).", "rev-vdW-DF2 search for a saddle and its ends in our DFT code, with the learned potential PET-MAD choosing the steps, 2 runs (150 atoms): 728 to 5,762 s each on 16 vCPUs (AMD EPYC, Intel Xeon).", "rev-vdW-DF2 relaxation of a slab in our DFT code (112 atoms): 39 s on 16 vCPUs (AMD EPYC).", "rev-vdW-DF2 single point on a slab in our DFT code, with a search for lower electronic states, 3 runs (112 to 150 atoms): 21 to 611 s each on 16 vCPUs (AMD EPYC, Intel Xeon).", "r²SCAN+rVV10 single point on a slab in our DFT code, with a search for lower electronic states, 2 runs (112 to 150 atoms): 121 to 417 s each on 16 vCPUs (AMD EPYC, Intel Xeon).", "optB88-vdW single point on a slab in our DFT code, with a search for lower electronic states, 2 runs (112 to 150 atoms): 41 to 167 s each on 16 vCPUs (AMD EPYC, Intel Xeon).", "RPBE single point on a slab in our DFT code, with a search for lower electronic states, 2 runs (112 to 150 atoms): 27 to 99 s each on 16 vCPUs (AMD EPYC, Intel Xeon).", "searches for saddles and their ends with a learned potential, and not DFT (150 atoms): 9 s on one shared H100.", "rev-vdW-DF2 force constants of an adsorbate by finite differences in our DFT code, 7 runs (150 atoms): 1,130 to 3,852 s each on 16 vCPUs (AMD EPYC, Intel Xeon)."]}